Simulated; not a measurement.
{"formula": "SrIn2O4", "space_group": "Pnma", "property": "relaxed structure and ground state", "method": {"name": "r²SCAN", "program": "ABINIT 10.8.3", "in_general": "The crystal is relaxed with density functional theory in ABINIT, a plane-wave PAW code, using r²SCAN, a meta-GGA functional, with spin. DFT starts from a learned potential's guess (PET-MAD or PET-OMat) where that lies near the starting structure, and from the starting structure too where the guess goes far. A few collinear magnetic orders are tried wherever a moment survives, and the relaxation keeps the starting symmetry unless such an order lowers it. All this is at 0 K, for perfectly ordered crystals, without zero-point energy, spin–orbit coupling, a Hubbard U or long-range dispersion forces. ABINIT's PAW files are the JTH set, which was made with PBE.", "caveats": ["With this program's PAW files, the formation energies of some oxides, nitrides and fluorides lay 0.04 to 0.07 eV per atom from another program's in tests."]}, "structure": {"cell": {"a": 9.847, "b": 3.276, "c": 11.525}, "sites": [["Sr", "4c", 0.2443, 0.25, 0.1524], ["In", "4c", 0.0697, 0.25, 0.3887], ["In", "4c", 0.0811, 0.25, 0.8938], ["O", "4c", 0.0805, 0.25, 0.5745], ["O", "4c", 0.2932, 0.25, 0.8334], ["O", "4c", 0.3791, 0.25, 0.521], ["O", "4c", 0.4775, 0.25, 0.2827]], "relaxed_in": "r²SCAN", "starting_structure": "a measured one from the Crystallography Open Database", "before_relaxation": {"space_group": "Pnma", "cell": {"a": 9.809, "b": 3.265, "c": 11.449}, "sites": [["Sr", "4c", 0.2447, 0.25, 0.1528], ["In", "4c", 0.0708, 0.25, 0.3889], ["In", "4c", 0.0804, 0.25, 0.8936], ["O", "4c", 0.083, 0.25, 0.571], ["O", "4c", 0.296, 0.25, 0.827], ["O", "4c", 0.379, 0.25, 0.519], ["O", "4c", 0.477, 0.25, 0.278]]}}, "values": {"volume_Å3_per_atom": 13.28, "density_g_per_cm3": 6.81, "formation_energy_eV_per_atom": -2.237, "band_gap_eV": 2.57, "least_direct_gap_eV": 2.62, "magnetic_order": "none"}, "measured": ["Measured at an unlisted temperature: a = 9.809 Å, b = 3.265 Å and c = 11.449 Å (Zeitschrift für anorganische und allgemeine Chemie, 1973; COD 2002261). The relaxed volume is 1.4% larger. In the measured cell, the relaxed fractional coordinates put every atom within 0.08 Å of its measured place."], "notes_on_the_results": {"notes": ["Relaxed SrIn₂O₄: space group Pnma, 28 atoms in the primitive cell, 13.28 Å³ per atom, 6.81 g/cm³", "Neighbours: Sr has 8 O at 2.54 to 2.74 Å. In1 and In2 have 6 O at 2.14 to 2.25 Å [InO₆ octahedron, angles 81 to 105°]. O1, O2 and O3 have 3 In at 2.14 to 2.25 Å and 2 Sr at 2.54 to 2.68 Å. O4 has 3 In (2 at 2.16 and 1 at 2.17 Å) and 2 Sr at 2.73 and 2.74 Å. The shortest Sr–In distance is 3.22 Å, Sr–Sr 3.28 Å and In–In 3.28 Å.", "Formation energy: −2.237 eV per atom, from fcc Sr (space group Fm-3m, ferromagnetic in r²SCAN, unlike the real metal; the moments lower it by about 8 meV per atom), fcc In (space group Fm-3m) and O₂ molecules.", "Magnetism: no moments survive from a start with parallel spins.", "Band gap (r²SCAN): 2.57 eV, indirect, from a point near k = (0, 0.19, 0.4) to Γ. The least direct gap is 2.62 eV, at Γ. Here k is in the reciprocal axes of the conventional cell."]}, "run_times": {"this_calculation": ["ABINIT, r²SCAN single point, 2 runs (28 atoms): 9.1 min (12 k-points, spin-polarised, light settings) and 10 min (81 k-points) on 16 vCPUs (AMD EPYC).", "The learned potential PET-OMat, finite-difference Hessian to precondition DFT's relaxation (28 atoms): 12 s on 4 vCPUs (Intel Xeon).", "ABINIT, r²SCAN relaxation (28 atoms, 12 k-points, 2 steps): 9.1 min on 16 vCPUs (AMD EPYC).", "ABINIT, r²SCAN single point with band energies (28 atoms, 24 k-points, bands at 112 k-points): 17 min on 16 vCPUs (AMD EPYC).", "Together these used 12 vCPU-hours."]}}